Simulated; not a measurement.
{"formula": "SbAsSe3", "space_group": "Pnma", "property": "band gap under pressure", "method": {"name": "r²SCAN+rVV10, from cells of slightly less and more volume with the shape and atoms relaxed, at 0 K", "program": "dft", "known_error": "In our tests of r²SCAN on nine mostly stiff crystals without moments, the gap's dE/d ln V was on average 1.0 eV from the measured one and its dE/dP 7 meV per GPa, though a soft crystal's error per GPa can be many times that."}, "notes": ["Its molecules, chains or layers are only weakly bound to one another, so the modulus, and any slope per GPa, is rough.", "The slopes leave out spin–orbit coupling, which can change them.", "The remaining notes are on the crystal's structure and ground state.", "Without spin–orbit coupling, a narrow gap in r²SCAN+rVV10 of a compound of Sb, Te, Hg or Tl can be too wide as well as too narrow."], "caution": "Some of these results are doubtful; see the notes after them.", "values": {"gap_slope_with_pressure_meV_per_GPa": -27.2, "gap_slope_with_log_volume_eV": 0.82, "least_direct_gap_slope_with_log_volume_eV": 1.18, "hydrostatic_bulk_modulus_GPa": 30.1}, "structure": {"cell": {"a": 9.62, "b": 3.872, "c": 13.866}, "sites": [["Sb", "4c", 0.0293, 0.25, 0.1361], ["As", "4c", 0.1468, 0.25, 0.555], ["Se", "4c", 0.1656, 0.25, 0.9725], ["Se", "4c", 0.2991, 0.25, 0.7099], ["Se", "4c", 0.5023, 0.25, 0.1199]], "relaxed_in": "r²SCAN+rVV10", "starting_structure": "a calculated one from the Alexandria database"}, "ground_state": {"method": "r²SCAN+rVV10", "program": "dft", "energy_above_hull_meV_per_atom": 14, "band_gap_eV": 0.66, "band_gap_with_spin_orbit_eV": 0.63, "magnetic_order": "none"}, "notes_on_the_results": {"notes": ["With 2% less and more volume (steps of 0.02 in ln V), and the shape and atoms relaxed, the pressure changes by +0.65 and −0.56 GPa, which is a bulk modulus of 30.1 GPa. Each 1% of volume changes a by 0.47%, b by 0.12% and c by 0.41%.", "The r²SCAN+rVV10 gap changes by −18 meV when squeezed and by +15 meV when stretched, so dE/d ln V is 0.82 eV and dE/dP is −27.2 meV per GPa.", "The least direct gap changes by −24 meV when squeezed and by +23 meV when stretched, so its dE/d ln V is 1.18 eV and its dE/dP is −39.2 meV per GPa.", "A slope of under 1 eV in the volume is within the method's error, so even its sign is unsure."]}, "run_times": {"this_property": ["r²SCAN+rVV10 relaxation in a fixed cell, 6 runs (20 atoms, 72 k-points): from 29 s (4 steps) to 74 s (9 steps) on 16 vCPUs (AMD EPYC), summing to 5.3 min.", "r²SCAN+rVV10 single point with band energies, 3 runs (20 atoms, 48 k-points, bands at 32 k-points): 15 to 18 s each on 16 vCPUs (AMD EPYC), summing to 49 s.", "Together these used 98 vCPU-minutes."]}}